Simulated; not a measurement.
{"formula": "Y2Fe2In", "space_group": "Cmmm", "property": "magnetic ground state among collinear orders", "method": {"name": "r²SCAN", "program": "dft", "known_error": "On metals of V to Ni other than oxides and halides in our tests, it told rightly whether a magnet has a net moment or is an antiferromagnet in 82 of 96, made strong magnets' net moments 14% too large on average, and gave moments to 13 of 22 that have no magnetic order. Its competing phases and elements may have used any of our builds. Put on one zero, their energies agreed within 0.13 meV per atom in nine of ten, but about one magnetic run in fifty ended in another state."}, "notes": ["The moments are spins alone, and a site's is that within a sphere whose radius is about 0.4 of its atom's shortest bond.", "Moments that are too large can reverse the polarisation's sign, as they do in iron.", "r²SCAN puts the magnetic metals Cr, Fe and Co too low in energy beside many of their compounds, so one that has been made can seem unstable, most of all where that element is among its competing phases.", "In our tests r²SCAN made most magnetic metals' net moments too large, a few by over half. A weak moment can be several times too large, and even a large one may not be real."], "caution": "Some of these results are doubtful; see the notes after them.", "structure": {"cell": {"a": 4.027, "b": 14.351, "c": 3.739}, "sites": [["Y", "4i", 0, 0.1339, 0], ["Fe", "4j", 0, 0.2952, 0.5], ["In", "2c", 0.5, 0, 0.5]], "relaxed_in": "r²SCAN", "starting_structure": "a guess, made by putting other elements into another crystal's structure, and relaxing or resizing it with learned potentials"}, "values": {"magnetic_order": "ferromagnetic", "kind_of_order_is_decided_in_this_method": true, "net_moment_μB_per_formula_unit": 4.0, "magnetisation_T": 0.43, "site_moments_μB": {"Y": -0.23, "Fe": 2.62, "In": -0.03}, "spin_polarisation_at_fermi_level_percent": -30, "list_of_orders": [{"order": "parallel spins", "energy_meV_per_magnetic_atom": 0}, {"order": "spins opposed in none of the Fe–Fe pairs at 2.40 Å, none at 3.74 Å and all at 5.88 Å", "energy_meV_per_magnetic_atom": 13.6}, {"order": "spins opposed in none of the Fe–Fe pairs at 2.40 Å, half at 3.74 Å and none at 5.88 Å", "energy_meV_per_magnetic_atom": 46}, {"order": "spins opposed in none of the Fe–Fe pairs at 2.40 Å, all at 3.74 Å and none at 5.88 Å", "energy_meV_per_magnetic_atom": 113}, {"order": "spins opposed in all of the Fe–Fe pairs at 2.40 Å, none at 3.74 Å and none at 5.88 Å", "energy_meV_per_magnetic_atom": 318}]}, "ground_state": {"method": "r²SCAN", "program": "dft", "energy_above_hull_meV_per_atom": 150}, "notes_on_the_results": {"notes": ["By their coarse meshes of k-points, the list's energies can be several meV off.", "The polarisation is averaged over about 0.1 eV, and is negative since it favours the minority spin.", "This is the lowest state found from 14 collinear starts. The list's distances and energies, per Fe, are from rougher runs with fewer k-points, on the structure relaxed from parallel spins. With the two compared states relaxed and with the full k-points, the best other state lies 10.8 meV per Fe higher. The list leaves out further states, from +149 up."]}}